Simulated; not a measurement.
{"formula": "Na2Ti2As2O", "space_group": "I4/mmm", "property": "relaxed structure and ground state", "method": {"name": "revPBE+D3", "program": "dft", "in_general": "The crystal is relaxed with density functional theory in a plane-wave PAW code, using revPBE+D3, with spin. That is revPBE, a GGA functional, with the D3(BJ) correction for dispersion forces. DFT starts from a learned potential's guess (PET-MAD or PET-OMat) where that lies near the starting structure, and from the starting structure too where the guess goes far. A few collinear magnetic orders are tried wherever a moment survives, and the relaxation keeps the starting symmetry unless such an order lowers it. All this is at 0 K, for perfectly ordered crystals, without zero-point energy, spin–orbit coupling or a Hubbard U.", "caveats": ["The ground state's runs didn't search the filling of the open d or f shell, so a state of lower energy, perhaps with a gap, may have been missed."]}, "structure": {"cell": {"a": 4.014, "c": 14.783}, "sites": [["Na", "4e", 0, 0, 0.1827], ["Ti", "4c", 0, 0.5, 0], ["As", "4e", 0, 0, 0.3785], ["O", "2a", 0, 0, 0]], "relaxed_in": "revPBE+D3", "starting_structure": "a calculated one from the Materials Project", "before_relaxation": {"space_group": "I4/mmm", "cell": {"a": 4.07, "c": 15.477}, "sites": [["Na", "4e", 0, 0, 0.182], ["Ti", "4c", 0, 0.5, 0], ["As", "4e", 0, 0, 0.3825], ["O", "2a", 0, 0, 0]]}}, "values": {"volume_Å3_per_atom": 17.01, "density_g_per_cm3": 4.29, "formation_energy_eV_per_atom": -1.242, "band_gap_eV": 0.0, "magnetic_order": "antiferromagnetic", "net_spin_moment_μB_per_formula_unit": 0.0, "largest_atomic_spin_moment_μB": 0.29}, "notes_on_the_results": {"notes": ["Relaxed Na₂Ti₂As₂O: space group I4/mmm, 7 atoms in the primitive cell, 17.01 Å³ per atom, 4.29 g/cm³", "Neighbours: Na has 1 O at 2.70 Å and 5 As (1 at 2.89 and 4 at 2.98 Å) [NaOAs₅ octahedron, angles 72 to 108°]. Ti has 2 O at 2.01 Å (180° apart), 4 As at 2.69 Å and 4 Ti at 2.84 Å [TiO₂As₄ octahedron, angles 84 to 96°]. As has 4 Ti at 2.69 Å and 5 Na (1 at 2.89 and 4 at 2.98 Å). O has 4 Ti at 2.01 Å and 2 Na at 2.70 Å. The shortest Na–Ti distance is 3.36 Å and Na–Na 3.47 Å.", "Formation energy: −1.242 eV per atom, from bcc Na (space group Im-3m), ω-Ti (space group P6/mmm; revPBE+D3 puts this form 19 meV per atom lower than hcp Ti), grey As (space group R-3m) and O₂ molecules.", "Magnetism: antiferromagnetic, with no net moment. Spins are opposed in half of the Ti–Ti pairs at 2.84 Å and in half at 4.01 Å. The pairs that O bridges at over 140° are Ti–O–Ti at 4.01 Å (180°), all opposed. The moments within atomic spheres, whose radii are about 0.4 of each atom's shortest bond and so grow with it, are Ti ±0.29 μB.", "This is the lowest state found from nine collinear starts. On the structure relaxed from parallel spins, rougher runs with fewer k-points give the states these energies in meV per Ti, by the share of Ti–Ti pairs that are opposed: this order (half at 2.83 Å and half at 4.01 Å), −7.1; parallel (0.1 μB on Ti), 0. With each relaxed and with the full k-points, this state lies 9.0 meV per Ti below parallel spins.", "Band gap (revPBE+D3): none, or under 0.05 eV, as the valence and conduction bands touch or nearly do. They are at most 0.04 eV apart, and the search goes no further. The density of states at the Fermi level, averaged over about 0.1 eV, is 0.15 per eV per atom."]}, "run_times": {"this_calculation": ["The learned potential PET-MAD, first guess at the structure, which DFT may not use (7 atoms): 23 s on 4 vCPUs (AMD EPYC).", "revPBE+D3 single point, 12 runs: from 7 s (7 atoms, 288 k-points, light settings) to 20 s (7 atoms, 800 k-points, spin-polarised) on 4 vCPUs, summing to 2.4 min.", "revPBE+D3 single point, 3 runs (28 atoms, 72 k-points, spin-polarised, light settings): 8 to 20 s each on 16 vCPUs, summing to 47 s.", "revPBE+D3 relaxation, 2 runs (7 atoms, 400 k-points, spin-polarised, 6 steps): 34 to 35 s each on 4 vCPUs (Intel Xeon).", "revPBE+D3 relaxation, 3 runs (28 atoms, spin-polarised): from 20 s (45 k-points, 5 steps) to 94 s (100 k-points, 4 steps) on 16 vCPUs, summing to 2.4 min.", "revPBE+D3 single point with band energies, 2 runs (28 atoms, 200 k-points, spin-polarised): 48 s (bands at 108 k-points) and 50 s (bands at 51 k-points) on 16 vCPUs (AMD EPYC).", "s-dftd3, D3 dispersion energies at several volumes (7 atoms): 1 s on 4 vCPUs (AMD EPYC).", "Together these used 93 vCPU-minutes."]}}